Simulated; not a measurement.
{"formula": "K3CeBi2Te6", "space_group": "C2/m", "property": "magnetic ground state among collinear orders", "method": {"name": "r²SCAN+rVV10", "program": "dft", "known_error": "On compounds of Ce, Yb and the actinides in our tests, it told rightly whether a magnet has a net moment or is an antiferromagnet in 29 of 41, and gave moments to 30 of 43 that have no magnetic order. Its competing phases and elements may have used any of our builds. Put on one zero, their energies agreed within 0.13 meV per atom in nine of ten, but about one magnetic run in fifty ended in another state."}, "notes": ["The moments are spins alone, and a site's is that within a sphere whose radius is about 0.4 of its atom's shortest bond.", "The values with spin–orbit coupling rest on a further run, with no atom moved and the spins started along c. All the others leave it out. A small change in Ce's spin doesn't show that the coupling matters little.", "r²SCAN leaves the 4f electron of trivalent Ce at the Fermi level, which can make an insulator a metal. A partly filled 4f shell has several states in r²SCAN, and a calculation can end in one that is up to 0.1 eV per atom above the lowest.", "The ground state's two gaps alone don't show whether spin–orbit coupling has inverted the bands.", "With spin–orbit coupling a gap in r²SCAN+rVV10 is usually too narrow, unless the bands are inverted, so it needn't be nearer the real one than the gap without.", "The moment on Ce is the spin alone, without the orbital moment, which opposes the spin and is usually larger."], "caution": "Some of these results are doubtful; see the notes after them.", "values": {"magnetic_order": "ferromagnetic", "kind_of_order_is_decided_in_this_method": false, "net_moment_μB_per_formula_unit": 1.0, "magnetisation_T": 0.026, "site_moments_μB": {"Ce": 1.05}, "with_spin_orbit": {"sizes_of_spin_moments_μB": {"Ce": 1.04}, "net_spin_moment_μB_per_formula_unit": 0.99}, "without_it_on_the_same_k_points": {"sizes_of_spin_moments_μB": {"Ce": 1.05}, "net_spin_moment_μB_per_formula_unit": 1.0}}, "structure": {"cell": {"a": 7.927, "b": 13.732, "c": 8.551, "beta": 108.02}, "sites": [["K", "2a", 0, 0, 0], ["K", "4g", 0, 0.334, 0], ["Ce", "2d", 0, 0.5, 0.5], ["Bi", "4h", 0, 0.1669, 0.5], ["Te", "4i", 0.2333, 0, 0.7162], ["Te", "8j", 0.2415, 0.3306, 0.7162]], "relaxed_in": "r²SCAN+rVV10", "starting_structure": "a calculated one from the Alexandria database"}, "ground_state": {"method": "r²SCAN+rVV10", "program": "dft", "energy_above_hull_meV_per_atom": 6}, "notes_on_the_results": {"notes": ["By their coarse meshes of k-points, the list's energies can be several meV off.", "The magnetic order is undecided, since the lowest states are too close to rank with confidence. One of them has opposed spins and no net moment, and the values are for another.", "This is the lowest state found from seven collinear starts. The list's distances and energies, per Ce, are from rougher runs with fewer k-points, on the structure relaxed from parallel spins. With the full k-points, and relaxed only where that promised a gain, the best other state lies 0.3 meV per Ce higher. The list leaves out further states, from +53 up.", "Beside the open 4f shell of trivalent Ce, the gap in r²SCAN+rVV10 usually opens at the 4f levels, and one of this size was typically a third of HSE06's in our tests."]}}